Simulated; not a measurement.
{"step": "Si–H + H on an anion → bare Si + H₂, in a cell of charge +1", "site": "a dangling bond on Si, backed by two Si and one O", "place": "0.6 Å into the Si from interface 2, the lower (001) face of Si under Al₂O₃", "stack": "Al₂O₃ on Si(001)", "series": ["H that takes the H off one passivated site (at H120, a dangling bond on Si, backed by two Si and one O) in a stack of Al₂O₃ on Si(001), by that H", "the step X–H + H on an anion → bare X + H₂, in a cell of charge +1 (X is the site's own atom), at the dangling bonds in a stack of Al₂O₃ on Si(001)"], "model": "The clean cell has 255 atoms and is 10.9 × 10.9 Å in the plane. It repeats 17 Å of Si and 15 Å of amorphous Al₂O₃, with no vacuum. The cell is a periodic stack of 17 Å of Si(001), at its own r²SCAN lattice in the plane, and 15 Å of amorphous Al₂O₃, of about 3.2 g/cm³. The channel's two faces have 24 Si–O and 4 Si–H bonds, and 2 Si–Si between their own atoms. The film has just enough oxygen to close every shell. The learned potentials NEP89 and PET-MAD melted the film and cooled it over about 110 ps, with restraints that kept the faces' chosen bonds, the layers and a small dipole, and kept it from crystallising. It was chosen from several such quenches for a clean gap and a weak field in the channel, in r²SCAN. r²SCAN made and undid 12 defects in it, to let it settle, and relaxed its atoms and its period. A real interface has many local structures, and this is only one model. The disorder of so small a cell leaves a built-in field of about 0.7 V/nm in the film, in HSE06, which shifts its levels with depth.", "method": "Plane-wave PAW DFT in our DFT code, with waves that fade out about a cutoff of 510 eV and end at 561, the one k-point (¼, ¼, ¼) and 0.01 eV of Gaussian smearing. A model of springs sketched routes for this step, with its possible partners and the sides from which they meet. A learned potential followed those, and proposed 3 routes. The meta-GGA r²SCAN took a single point at each one's top, and relaxed the ends of the lowest 2, with all atoms free in a fixed lattice. It ran a climbing-image nudged elastic band of five inner images on 1 of them. The screened hybrid HSE06 then relaxed that route's ends and band again. The values in the double range-separated hybrid HISS are single points on HSE06's structures. A charge's periodic images are removed by this study's own solution of Komsa and Pasquarello's model for layered dielectrics. A band edge is the bulk's in the same functional, lined up by the potential in its layer. Every functional's start, top and end were solved with a search for lower electronic states. This is one step at one site of one model, and another mechanism can be lower. The energies have no vibrations, tunnelling or temperature.", "known_errors": "Against 10 measured activation energies of H₂'s reaction with dangling bonds and of the H's loss, with zero-point terms, HSE06 was 0.35 eV off on average (16% of their size). That missed our marks, but beat predicting no change between like cases. The others' mean misses were: HISS 0.36 eV (17%), r²SCAN 0.39 eV (18%). At the Si and Ge of a channel, its barriers counted from H₂ in the gas were on average 0.33 eV too low (21%), and its energies to free an H atom 0.48 eV too high (18%). Some of the measured barriers count from H₂ dissolved in the oxide, which could move that first error by 0.1 eV (6%) either way. Those are all in Si, SiGe, SiC or SiO₂, and no other material's, passivant's or step's energy was checked. This stack's HSE06 barrier for holes from Si into amorphous Al₂O₃, as a mean over its interfaces, is 0.44 eV (14%) under the median of 4 laboratories' measurements, which span 0.8 eV. This stack's HSE06 barrier for electrons from the valence edge of Si into amorphous Al₂O₃, as a mean over its interfaces, is 0.74 eV (22%) under the median of 2 laboratories' measurements. In 162 cases drawn at random, a wider search from another seed found a top over 0.1 eV lower in r²SCAN for 11, by up to 1.05 eV (65% of its barrier). In 124 cases, VASP's r²SCAN barrier on the same structures differed by 0.01 eV on average (0.9%). A site alone was relaxed once from the clean stack's structure, with no search for lower forms. ", "notes": ["In r²SCAN another route's start, with the reactants placed otherwise, lies 0.62 eV under this one's, so the barrier from there is that much higher.", "The two paths differ in whether O227–Al253 changes, so some of the functionals' spread may come from that."], "conventions": "The reaction energy is the end's less the start's. Each is this route's own local minimum, with the reactants or the products side by side, and their lowest form can lie well under it. Atoms keep their numbers in the clean stack, but for added ones and the site's own H, which follow those, and z runs across the layers. Each near atom is given in one periodic image, so a bond may cross the cell's edge. An IAO charge is an atom's charge in our DFT code's intrinsic atomic orbitals. This thin cell's gap is wider than the bulk's, so it can hold a carrier on atoms that it would leave in a thick layer.", "bonds_in_HSE06": {"broken": ["Si2–H256", "O147–H257"], "formed": ["H256–H257"]}, "barrier_eV": {"HSE06": 0.41, "HISS": 0.5, "r²SCAN": 0.33}, "reverse_barrier_eV": {"HSE06": 0.29, "HISS": 0.28, "r²SCAN": 0.37}, "reaction_energy_eV": {"HSE06": 0.13, "HISS": 0.22, "r²SCAN": -0.04}, "eV over the neutral dangling bond alone, H₂ in the gas and a hole at the valence edge of Si": {"start": {"HSE06": -0.38, "HISS": -0.6, "r²SCAN": 0.0}, "top": {"HSE06": 0.04, "HISS": -0.1, "r²SCAN": 0.33}, "end": {"HSE06": -0.25, "HISS": -0.38, "r²SCAN": -0.04}}, "agreement_of_the_functionals": {"spread_of_the_barrier": "0.17 eV, or 41% of HSE06's barrier", "all_give_the_reaction_energy_one_sign": false}, "paths": {"HSE06": {"distance_along_it_angstrom": [0.0, 0.63, 1.47, 2.5, 3.07, 3.33, 4.13], "uncorrected_energy_eV": [0.0, 0.39, 0.28, 0.18, 0.15, 0.15, 0.13], "lengths_angstrom": {"Si2–H256": [1.52, 1.7, 2.12, 2.83, 2.87, 3.05, 2.61], "O116–H257": [2.24, 2.33, 2.69, 3.35, 3.81, 3.66, 4.17], "O147–H257": [1.0, 1.45, 2.03, 2.57, 3.05, 2.95, 3.22], "H256–H257": [1.37, 0.87, 0.77, 0.75, 0.75, 0.75, 0.75]}}, "r²SCAN": {"distance_along_it_angstrom": [0.0, 0.61, 1.24, 1.98, 2.6, 3.19, 3.76], "uncorrected_energy_eV": [0.0, 0.3, 0.22, 0.11, 0.02, -0.01, -0.03], "lengths_angstrom": {"Si2–H256": [1.53, 1.7, 2.01, 2.54, 2.93, 2.86, 2.62], "O116–H257": [2.26, 2.35, 2.58, 3.03, 3.43, 3.91, 4.21], "O147–H257": [1.01, 1.46, 1.91, 2.24, 2.58, 3.09, 3.23], "O227–Al253": [2.0, 2.13, 2.19, 2.26, 2.3, 2.33, 2.33], "H256–H257": [1.34, 0.87, 0.78, 0.75, 0.75, 0.75, 0.75]}}}, "hydrogen's_vibrations_in_r²SCAN": {"moving_atoms_with_all_others_held": ["H256", "H257"], "harmonic_modes_per_cm": {"start": [644, 928, 1026, 1072, 1942, 2787], "top": ["175i", 479, 1000, 1103, 1462, 2553], "end": [159, 250, 266, 385, 406, 4255]}, "zero_point_energy_to_add_eV": {"barrier": {"H": -0.112, "D": -0.079}, "reverse_barrier": {"H": 0.054, "D": 0.038}, "reaction_energy": {"H": -0.166, "D": -0.117}}}, "rates": {"about": "Estimates as (kT/h) exp(−barrier/kT), with any zero-point term above, and with no entropy or tunnelling. They are for atoms that already lie as at that end, so the supply of a reactant isn't in them. A barrier under 0.15 eV has none, nor has a path with no top between its ends, or an end that is held or that lies over a dip. The isotope ratio is from the harmonic partition functions of the modes above. An error of 0.1 eV is a factor of 18 at 125 °C, and of 6 at 400 °C.", "forward at 125 °C": {"log10_per_second": {"HSE06": 9.1, "HISS": 8.0, "r²SCAN": 10.2}, "spread_in_decades": 2.2, "rate_over_that_with_D_for_every_moving_H": 2.6}, "forward at 400 °C": {"log10_per_second": {"HSE06": 10.9, "HISS": 10.2, "r²SCAN": 11.5}, "spread_in_decades": 1.3, "rate_over_that_with_D_for_every_moving_H": 1.9}, "reverse at 125 °C": {"log10_per_second": {"HSE06": 8.6, "HISS": 8.7, "r²SCAN": 7.6}, "spread_in_decades": 1.1, "rate_over_that_with_D_for_every_moving_H": 1.4}, "reverse at 400 °C": {"log10_per_second": {"HSE06": 10.6, "HISS": 10.6, "r²SCAN": 10.0}, "spread_in_decades": 0.6, "rate_over_that_with_D_for_every_moving_H": 1.7}}, "electrons_in_HSE06": {"gap of Si, eV": 1.13, "start": {"iao_charges": {"H256": -0.16, "H257": 0.37, "Si2": 0.66, "O116": -0.9}}, "top": {"iao_charges": {"H256": -0.04, "H257": 0.2, "Si2": 0.78, "O116": -0.89}}, "end": {"iao_charges": {"H256": -0.03, "H257": 0.04, "Si2": 0.82, "O116": -0.85}, "localised orbitals over the valence edge of Si": [{"eV": 0.83, "spin": "both", "filling": 0.0, "largest_shares": {"Si2": 0.33, "H256": 0.05, "Si9": 0.05}}]}}, "ends_in_HSE06": {"start": [{"atom": "H256", "bonds_angstrom": {"Si2": 1.523}}, {"atom": "H257", "bonds_angstrom": {"O147": 0.998}}, {"atom": "Si2", "bonds_angstrom": {"H256": 1.523, "O116": 1.657, "Si10": 2.299, "Si9": 2.335}, "bond_angles_degrees": [102.6, 104.5, 107.5, 109.4, 114.3, 117.2]}, {"atom": "O116", "bonds_angstrom": {"Si2": 1.657, "Si3": 1.681}, "bond_angles_degrees": [138.4]}], "end": [{"atom": "H256", "bonds_angstrom": {"H257": 0.751}}, {"atom": "H257", "bonds_angstrom": {"H256": 0.751}}, {"atom": "Si2", "bonds_angstrom": {"O116": 1.608, "Si10": 2.287, "Si9": 2.304}, "bond_angles_degrees": [115.5, 116.0, 123.4]}, {"atom": "O116", "bonds_angstrom": {"Si2": 1.608, "Si3": 1.699}, "bond_angles_degrees": [135.6]}]}, "near_atoms_in_HSE06_angstrom": {"start": {"H257": [-0.43, 0.0, -0.31], "H256": [0.61, 0.01, 0.59], "O147": [-0.93, -0.19, -1.15], "Si2": [-0.11, 0.65, 1.77], "O116": [-1.22, 1.62, 1.02], "Al145": [0.11, -1.43, -2.23], "Al253": [-0.71, 1.4, -2.49], "Al182": [-2.76, -0.84, -0.84], "O119": [-2.23, -2.42, 0.01], "O217": [1.83, -1.53, -2.3], "O165": [0.73, 2.37, -2.23], "Si9": [-1.21, -1.05, 2.93], "O152": [0.06, -0.06, -3.36], "O176": [-0.85, -2.85, -2.1], "Si10": [1.54, 1.79, 2.89], "O179": [3.0, 0.89, -2.09], "O142": [-3.6, 0.63, -1.36], "O125": [2.88, 2.7, -0.01], "O247": [-2.14, 2.36, -2.37], "Si3": [-2.41, 2.73, 1.45], "O123": [3.06, -2.84, -0.2], "O121": [-3.24, 3.12, 0.14], "Al160": [2.86, -3.03, -1.91], "Si5": [3.39, -3.03, 1.38], "O124": [4.91, 0.29, 0.11], "Si17": [-2.63, 0.29, 4.25], "Si14": [-3.96, 1.59, 2.79], "Si13": [4.26, -1.24, 2.73], "Si20": [0.1, 3.09, 4.21], "Si11": [-1.23, 4.39, 2.71]}, "top, those over 0.1 Å from the start": {"H257": [0.0, 0.0, 0.0], "Si2": [-0.21, 0.7, 1.86], "Al253": [-0.7, 1.34, -2.39], "Al182": [-2.63, -0.79, -0.87]}, "end, those over 0.1 Å from the start": {"H257": [1.96, -0.81, 0.23], "H256": [1.72, -0.19, 0.6], "Si2": [-0.3, 0.74, 1.97], "O116": [-1.29, 1.67, 1.11], "Al145": [0.12, -1.33, -2.09], "Al253": [-0.69, 1.33, -2.29], "Al182": [-2.59, -0.77, -0.9], "Si3": [-2.51, 2.8, 1.46]}}, "run_times": ["r²SCAN relaxation in our DFT code (255 atoms): 63 s on 16 vCPUs (AMD EPYC).", "r²SCAN single point with a search for lower states in our DFT code, 5 runs (254 to 256 atoms): 97 to 339 s each on 16 vCPUs (AMD EPYC, Intel Xeon).", "sketches of the reaction's routes from a model of springs: 6 s on 2 vCPUs (Intel Xeon).", "searches for saddles and their ends with a learned potential, and not DFT (256 atoms): 37 s on one shared H100.", "r²SCAN single point in our DFT code, 3 runs (256 atoms): 33 to 89 s each on 16 vCPUs (AMD EPYC).", "r²SCAN relaxation of a reaction's end in our DFT code, 5 runs (254 to 256 atoms): 69 to 140 s each on 16 vCPUs (AMD EPYC).", "r²SCAN elastic band in our DFT code (256 atoms): 549 s on 16 vCPUs (AMD EPYC).", "HSE06 relaxation in our DFT code (255 atoms): 289 s on 16 vCPUs (AMD EPYC).", "HSE06 single point with a search for lower states in our DFT code, 4 runs (255 to 256 atoms): 433 to 1,860 s each on 32 vCPUs (AMD EPYC, AMD EPYC 9755, Intel Xeon).", "HSE06 relaxation of a reaction's end in our DFT code, 2 runs (256 atoms): 342 to 549 s each on 16 vCPUs (AMD EPYC 9R45, Intel Xeon).", "HSE06 elastic band in our DFT code (256 atoms): 3,529 s on 32 vCPUs (AMD EPYC 9755).", "HSE06 relaxation of a reaction's end in our DFT code (254 atoms): 20 s on one H100.", "HSE06 single point with a search for lower states in our DFT code (254 atoms): 32 s on one H100.", "HISS single point with a search for lower states in our DFT code, 4 runs (255 to 256 atoms): 512 to 1,315 s each on 32 vCPUs (AMD EPYC, AMD EPYC 9755).", "HISS single point with a search for lower states in our DFT code (254 atoms): 48 s on one H100.", "r²SCAN displacements of hydrogen in our DFT code, 3 runs (256 atoms): 393 to 494 s each on 16 vCPUs (Intel Xeon)."]}